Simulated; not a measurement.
{"material": "amorphous Ta₉₄Hf₆ oxide", "nominal_atomic_percent": {"Hf": 1.73, "O": 71.18, "Ta": 27.09}, "how_its_cells_were_made": "The learned potential PET-MAD-S 1.6 cooled 6 melts of about 98 atoms (starting temperature 4200 to 4500 K) at 92 to 99 K/ps, with its pressure corrected to DFT's, to 45% of their starting temperature, and then to 300 K in a few ps. VASP, in r²SCAN+rVV10 without spin, then relaxed each glass's atoms and volume at 0 K. Springs kept the hot anions from pairing. So fast a quench leaves more disorder than a real glass has, and the composition may really crystallise or unmix.", "cell": "Number 4 of 6. One cell's values scatter about the glass's.", "atoms_in_the_cell": {"Hf": 2, "O": 69, "Ta": 26}, "structure": {"method": "A learned potential's quench, last relaxed in r²SCAN+rVV10 by our DFT code.", "cubic_cell_side_angstrom": 10.966, "positions_angstrom": {"Hf": [[2.45, 0.56, 8.48], [1.09, 2.2, 10.72]], "O": [[7.94, 0.41, 1.41], [4.92, 10.24, 4.92], [3.62, 7.91, 6.23], [10.92, 8.48, 5.08], [2.8, 1.21, 4.03], [4.55, 2.69, 0.75], [2.07, 2.26, 1.47], [3.96, 5.49, 1.25], [2.44, 9.28, 4.21], [3.94, 7.08, 8.86], [3.77, 6.86, 3.33], [5.94, 7.36, 4.87], [10.55, 3.58, 10.46], [0.8, 9.79, 7.79], [7.65, 7.24, 9.44], [5.89, 8.73, 7.54], [8.7, 2.98, 1.34], [8.62, 1.28, 9.78], [9.71, 8.32, 7.78], [6.0, 6.3, 0.13], [3.49, 10.4, 7.01], [1.86, 3.61, 4.92], [2.68, 4.52, 7.49], [6.6, 3.46, 10.18], [5.03, 8.95, 2.72], [0.29, 1.34, 8.8], [8.98, 7.1, 3.97], [0.39, 10.93, 5.16], [10.3, 7.01, 10.14], [4.17, 5.36, 5.43], [1.22, 5.97, 4.22], [7.35, 6.49, 6.84], [8.64, 5.14, 10.57], [6.84, 7.23, 2.18], [8.82, 3.34, 8.39], [3.98, 8.27, 0.53], [2.17, 1.41, 6.56], [4.64, 2.28, 6.12], [10.58, 1.18, 0.77], [8.28, 8.97, 5.85], [2.36, 2.6, 9.18], [4.01, 0.04, 1.42], [1.62, 9.99, 1.88], [7.66, 9.83, 8.87], [4.19, 4.46, 9.6], [10.02, 10.46, 2.96], [3.79, 3.65, 3.17], [5.57, 1.27, 2.86], [8.22, 2.0, 3.64], [9.25, 0.2, 6.98], [9.38, 6.29, 1.52], [0.22, 7.89, 2.56], [1.92, 0.34, 10.47], [0.53, 5.15, 1.82], [5.62, 4.31, 7.4], [6.24, 10.25, 0.2], [8.33, 8.7, 0.52], [1.49, 5.34, 10.32], [10.57, 2.49, 6.31], [3.5, 9.82, 9.37], [7.35, 9.77, 3.27], [1.52, 8.54, 10.58], [6.89, 4.41, 4.7], [6.5, 4.32, 1.88], [10.93, 2.03, 3.44], [10.04, 9.86, 10.07], [1.28, 7.08, 8.22], [4.35, 1.46, 8.55], [9.44, 4.59, 3.58]], "Ta": [[9.55, 1.22, 2.29], [7.55, 8.21, 4.26], [7.75, 8.14, 7.86], [4.12, 8.71, 7.9], [9.75, 1.77, 7.88], [3.71, 1.9, 2.27], [2.92, 5.0, 4.13], [6.07, 10.61, 2.04], [0.91, 1.98, 5.05], [10.65, 5.39, 0.14], [6.06, 5.42, 5.98], [4.07, 3.23, 8.07], [0.61, 9.48, 3.44], [4.9, 7.15, 1.66], [8.19, 10.43, 10.54], [2.48, 5.84, 8.81], [10.39, 9.67, 6.41], [0.16, 8.53, 9.32], [2.77, 9.82, 0.39], [8.4, 3.23, 10.3], [7.88, 6.92, 0.45], [4.09, 8.53, 4.48], [3.84, 0.75, 5.59], [10.58, 6.17, 3.23], [7.86, 3.72, 3.1], [5.22, 4.37, 0.34]]}}, "density": {"method": "The volume that VASP's r²SCAN+rVV10 gave after the learned potential's quench.", "known_error": "It was 4% from the measured density (root mean square) in 45 oxide glasses and dense films.", "g_per_cm3": 7.76}, "thermal_conductivity": {"method": "Calculated by the harmonic theory of Allen and Feldman, in r²SCAN+rVV10 without spin, by our plane-wave PAW DFT code. That relaxed the cell's atoms again at its volume, to 0.003 eV/Å, and found its force constants by perturbation theory, at 500 eV and Γ. They were interpolated to 4×4×4 wavevectors, with the long-ranged forces of the Born charges. A mode's diffusivity sums its couplings to the others by the heat flux, and we gave that sum's delta function a Gaussian's standard deviation of 1.2 meV, which is four spacings of the lower half of the modes. The modes have Bose–Einstein statistics, and the structure is frozen at every temperature. Anharmonicity, the long free paths of sound waves, any electrons' heat and a film's interfaces are left out.", "known_error": "It usually reads low, and it failed its check on films. For about 55 bulk oxide glasses at room temperature, it gave a median 0.8 of the measured value, and 0.65 to 1.1 for eight in ten. About a quarter of those were measured as diffusivities, which we multiplied by our own heat capacities. For 19 oxide and nitride films the median was 0.8 too, but that range was 0.5 to 1.6, and it predicted the changes between one laboratory's films no better than assuming none. In–Zn and In–Ga–Zn oxides read 0.45 to 0.75, and no oxide of Hf or Zr could be checked. Other temperatures are nearly unchecked, and the cold values can be much lower still, as Si₃N₄'s was at 100 K.", "at_300_k_w_per_m_k": 0.686, "along_x_y_and_z_at_300_k_w_per_m_k": [0.69, 0.695, 0.672], "by_temperature_w_per_m_k": {"100 K": 0.349, "150 K": 0.476, "200 K": 0.568, "250 K": 0.636, "300 K": 0.686, "400 K": 0.751, "500 K": 0.79, "600 K": 0.813}}, "dielectric_response": {"method": "Perturbation theory in r²SCAN+rVV10 by our DFT code, on a shifted 2×2×2 mesh, with the ions' part from the harmonic modes at Γ. One soft mode can dominate that part in a cell.", "known_error": "These weren't themselves checked against measurements. In 356 oxide cells both constants were a median 2% above those of a method in VASP, whose static constant erred by about 25% against measured oxides. That one was 1.6 to 1.8 times too high for five of nine films with much La or Zr, and only 0.4 to 0.6 of the four highest measured constants, those of Nb₂O₅, SrTa₂O₆, LaLuO₃ and a bismuth borate.", "electronic_dielectric_constant": 4.4, "static_dielectric_constant": 23.4, "mean_born_charges_e": {"Hf": 5.29, "O": -2.54, "Ta": 6.34}}, "run_times": ["r²SCAN+rVV10 relaxation, perturbation theory with a field and Allen–Feldman sums in our DFT code (97 atoms): 561 s on 16 vCPUs (AMD EPYC)."]}